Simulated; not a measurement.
{"formula": "Rb4SnS4", "space_group": "P-43n", "property": "relaxed structure and formation energy", "method": {"name": "r²SCAN+rVV10", "program": "dft"}, "notes": ["A learned potential took the relaxation's first steps, and DFT finished it. No distortion of lower symmetry was looked for, except any that an order of spins or orbitals brings, so the crystal may be unstable against one.", "The values with spin–orbit coupling rest on a further run, with no atom moved. All the others leave it out.", "The hull is built from a list of measured and predicted phases of these elements, in the same method. Most of those were relaxed by a learned potential and then loosely by DFT, which in a few left the potential's cell as it was.", "A label such as Rb1 counts that element's sites, in the structure's order.", "The formation energy is relative to bcc Rb, grey Sn and orthorhombic S₈.", "The gap in r²SCAN+rVV10 is typically 20 to 30% too narrow, by our tests."], "values": {"formation_energy_eV_per_atom": -1.25, "energy_above_hull_meV_per_atom": 0, "cohesive_energy_eV_per_atom": 3.37, "band_gap_eV": 3.0, "gap_is_direct": true, "least_direct_gap_eV": 3.0, "density_g_per_cm3": 3.23, "volume_Å3_per_atom": 33.61, "magnetic_order": "none", "formation_energy_with_spin_orbit_eV_per_atom": -1.249, "band_gap_with_spin_orbit_eV": 3.0, "least_direct_gap_with_spin_orbit_eV": 3.0, "dimensions_of_bonding": 3, "is_polar": false, "nearest_neighbours_Å": {"Sn–S": 2.39, "Rb–S": 3.29}, "neighbours": {"Rb1": "6 S (3 at 3.36 and 3 at 3.57 Å) and 1 Sn at 3.57 Å [RbS₆ octahedron, angles 66 to 100°]", "Rb2": "6 S at 3.29 to 3.60 Å and 1 Sn at 3.53 Å [RbS₆ octahedron, angles 66 to 106°]", "Sn1": "4 S at 2.39 Å [SnS₄ tetrahedron]", "Sn2": "4 S at 2.40 Å [SnS₄ tetrahedron, angles 107 to 114°]", "S1": "1 Sn at 2.39 Å and 6 Rb (3 at 3.33 and 3 at 3.57 Å)", "S2": "1 Sn at 2.40 Å and 6 Rb at 3.29 to 3.60 Å"}, "lowest_mixture_of_other_formulas": [{"formula": "Rb6Sn2S7", "space_group": "P2_12_12_1", "share_of_atoms": 0.833, "formation_energy_eV_per_atom": -1.203, "structure_is_from": "the Materials Project"}, {"formula": "Rb2S", "space_group": "Fm-3m", "share_of_atoms": 0.167, "formation_energy_eV_per_atom": -1.227, "structure_is_from": "the Materials Project"}], "energy_above_that_mixture_meV_per_atom": -43}, "measured": ["Measured at 294 K: a = 13.452 Å (Klepp and Fabian, Zeitschrift für Kristallographie - New Crystal Structures 217, 475, 2002; COD 8100810). The relaxed volume is 0.6% smaller. In the measured cell, the relaxed fractional coordinates put every atom within 0.03 Å of its measured place.", "Measured: volume 33.81 Å³/atom (294 K, diffraction)."], "structure": {"cell": {"a": 13.425}, "sites": [["Rb", "8e", 0.1534, 0.1534, 0.1534], ["Rb", "24i", 0.085, 0.3475, 0.8629], ["Sn", "2a", 0, 0, 0], ["Sn", "6c", 0.25, 0.5, 0], ["S", "8e", 0.3971, 0.3971, 0.3971], ["S", "24i", 0.0994, 0.3474, 0.612]], "relaxed_in": "r²SCAN+rVV10", "before_relaxation": {"source": "a measured one from the Crystallography Open Database", "space_group": "P-43n", "cell": {"a": 13.452}, "sites": [["Rb", "8e", 0.1544, 0.1544, 0.1544], ["Rb", "24i", 0.0837, 0.3466, 0.8629], ["Sn", "2a", 0, 0, 0], ["Sn", "6c", 0.25, 0.5, 0], ["S", "8e", 0.398, 0.398, 0.398], ["S", "24i", 0.0978, 0.3463, 0.6114]]}}, "notes_on_the_results": {"notes": ["Learned potentials relaxed some other structures of this formula and put them higher, and DFT didn't calculate them, so one may still be lower. The nearest is in space group P-42_1c, and is estimated to lie about 30 meV per atom higher.", "The relaxed crystal is itself among the listed phases, one from the Materials Project, and the Materials Project or the COD lists a sample in its space group.", "No moments survive from a start with parallel spins.", "The band gap is direct, at Γ."], "on_the_method": {"known_error": "On compounds with a large volume per atom in our tests, it missed measured formation enthalpies by 0.06 eV per atom and volumes by 1.7% on average. Its competing phases and elements may have used any of our builds. Put on one zero, their energies agreed within 0.13 meV per atom in nine of ten, but about one magnetic run in fifty ended in another state."}}, "run_times": {"relaxation_and_ground_state": ["The learned potential PET-MAD, first guess at the structure, which DFT may not use (72 atoms): 17 s on 4 vCPUs (AMD EPYC).", "r²SCAN+rVV10 single point, 3 runs (72 atoms): from 14 s (4 k-points) to 20 s (3×3×3 k-mesh) on 16 vCPUs, summing to 52 s.", "r²SCAN+rVV10 relaxation (72 atoms, 4 k-points, 5 steps): 19 s on 16 vCPUs (Intel Xeon).", "r²SCAN+rVV10 single point with band energies, 3 runs (72 atoms, 4 k-points): from 31 s (bands at 3 k-points) to 2.4 min (bands at 20 k-points) on 16 vCPUs, summing to 3.7 min.", "r²SCAN+rVV10+SOC single point with band energies, 2 runs (72 atoms, 4 k-points, bands at 6 k-points): 75 s to 4.6 min each on 16 vCPUs.", "Together these used 2.9 vCPU-hours."]}}